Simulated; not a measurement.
{"formula": "Ba3Fe2ScO8", "space_group": "P2/c", "property": "band gap", "method": {"name": "HSE06, without phonons or spin–orbit coupling", "program": "dft", "known_error": "In our tests on 44 magnetic insulators of 3d metals, HSE06 missed the measured gap, mostly an edge of absorption, by 0.7 eV on average, and was usually too wide."}, "notes": ["The least direct gap is taken within one spin.", "HSE06 can hold up moments and open a false gap in a compound that is really a metal, as many with one d electron or a mixed valence are.", "Coordinates of k are in the reciprocal axes of the conventional cell.", "The remaining notes are on the crystal's structure and ground state.", "r²SCAN+U can choose the wrong magnetic order, or give one to a crystal that really has none."], "caution": "The crystal's structure or ground state is in some doubt; see the notes after the results.", "structure": {"cell": {"a": 7.449, "b": 5.843, "c": 10.078, "beta": 90.66}, "sites": [["Ba", "2e", 0, 0.1933, 0.25], ["Ba", "4g", 0.3448, 0.2525, 0.583], ["Fe", "4g", 0.2222, 0.254, 0.9162], ["Sc", "2f", 0.5, 0.2475, 0.25], ["O", "4g", 0.0133, 0.2044, 0.5867], ["O", "4g", 0.3209, 0.2566, 0.0869], ["O", "4g", 0.3312, 0.4976, 0.3367], ["O", "4g", 0.3341, 0.0031, 0.8334]], "relaxed_in": "r²SCAN+U (U = 2.5 eV on Fe)", "starting_structure": "a calculated one from the Alexandria database"}, "values": {"band_gap_eV": 0.14, "gap_type": "indirect, but nearly direct", "valence_top_at": "zone-boundary point k = (0.5, 0, 0)", "conduction_bottom_at": "zone-boundary point k = (0, 0.5, 0)", "least_direct_gap_eV": 0.15, "least_direct_gap_at": "zone-boundary point k = (0, 0.5, 0)", "sizes_of_the_largest_moments_within_atomic_spheres_μB": {"Fe": 3.5, "O": 0.17}}, "ground_state": {"method": "r²SCAN+U", "program": "dft", "energy_above_hull_meV_per_atom": 59, "band_gap_eV": 0.0, "magnetic_order": "ferromagnetic", "kind_of_order_is_decided_in_this_method": false}, "notes_on_the_results": {"notes": ["Both edges belong to the majority spin.", "The remaining notes are on the crystal's structure and ground state.", "The crystal's relaxation began in space group P-3m1 with 14 atoms in the primitive cell, and didn't keep that symmetry.", "The magnetic order is undecided, since an order that lay near or below parallel spins in rougher runs has no final run on this structure.", "The ground state's Fermi level lies about 0.2 eV below a gap of about 2.2 eV, with 2 holes between them for every 28 atoms.", "The crystal comes out as a metal with its U, which suits insulators: a U favours moments, and an order of charges or orbitals that would open a gap can be missed."]}, "run_times": {"this_property": ["HSE06 single point with band energies, 3 runs (28 atoms, 48 k-points, spin-polarised): from 2.2 min to 3.3 min (both of those: bands at 11 k-points) on 32 vCPUs (Intel Xeon), summing to 7.9 min.", "PBEsol+U single point, 2 runs (28 atoms, 8 k-points, spin-polarised): 11 to 12 s each on 4 vCPUs (AMD EPYC).", "PBEsol+U search for the lowest filling of the orbitals (28 atoms, 8 k-points, spin-polarised, light settings): 33 s on 4 vCPUs (AMD EPYC).", "Together these used 4.3 vCPU-hours."]}}